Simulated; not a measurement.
{"film": "borosilicate glass with four B to 15 Si", "guest": "Co", "charge": "+1", "method": "Plane-wave PAW DFT in our DFT code, at Γ, in fixed periodic cells with one added atom of the guest. Many starts were proposed by a learned potential, and r²SCAN found every structure here, with a cutoff of 330 eV, coarse grids and a held total spin. Energies are single points at those structures, with a free spin and the program's search for lower electronic states, in r²SCAN, r²SCAN+rVV10 and PBEsol at 570 eV, and in HSE06 and DD-PBE0 at 510 eV. (The cutoffs are smooth, and the program's warnings quote their upper ends, 10% higher.) Another method may prefer another site, spin or path than r²SCAN's. DD-PBE0 is PBE0 with 1/ε∞ of exact exchange, here 0.47. A full shell with a wide gap was tested for a magnetic state only in r²SCAN. There is no spin–orbit coupling, and no thermal or zero-point term. A cell's highest filled and lowest empty Kohn–Sham levels are given where they lie at the guest, shifted for its images, which can put them outside the gap.", "cells": "The film is modelled by 5 periodic cells, with no surface, which were chosen from 12 for a low energy and a wide gap. Each was built from chosen groups, with no dangling bond, by Wooten, Winer and Weaire's bond switching on our own rough springs, at a chosen 2.12 g/cm³, so its chemistry is assumed, and a deposited film has more defects. The learned potential PET-MAD-S 1.6 then relaxed each, with or without a brief anneal, and kept whichever of 40 or more local disturbances lowered it, and r²SCAN+rVV10 relaxed it to zero stress. This record uses 2 of them.", "check_against_measurements": "This film and charge haven't been checked. In the method's main check, which it missed, singly charged ions' barriers in SiO₂ and As₂Se₃ were about a quarter too low. Six looser comparisons were from 56% too low to 31% too high, and four disputed or doubtful measurements were missed by factors of 2 to 9.", "known_errors": "Cells' barriers scatter by a median 21% of their mean. A missed chain leaves a barrier too high, and a missed site too low. Searched twice as hard from another seed, 11 barriers under 2.8 eV moved by a mean of 7% (37% at worst). Higher ones are usually too high: 11 moved by a mean of 12% (39% at worst), mostly downwards. The RPA, at r²SCAN's structures, differed from 113 full shells' barriers by a mean of 4%, and VASP's r²SCAN from 14 barriers by 1%. In cells four times as large, 9 barriers at charge +1 moved by a mean of 1.4%, and 3 other saddles weren't found again. Real films have rarer and deeper traps, and other defects, than a few small cells do.", "film_alone": {"atoms_in_a_cell": {"Si": 30, "B": 8, "O": 72}, "density_g_per_cm3": 2.11, "r²SCAN_permittivity_at_Γ_as_a_median_of_three_cells": {"static": 3.62, "optical": 2.11}, "gap_at_Γ_eV": {"r²SCAN": 6.36, "r²SCAN+rVV10": 6.22, "PBEsol": 5.68, "HSE06": 7.48, "DD-PBE0": 10.54}}, "definitions": "A cell's barrier is the highest top on the lowest chain of hops found that takes the guest from its lowest site to a site at least 10 Å away, and counts from the lowest site. The search, in r²SCAN, pulled the guest from the low sites in many directions, ran elastic bands between some of them, converged the saddles that mattered, and relaxed to both sides of each. The other methods were run only at the first site and r²SCAN's one or two highest tops, so they can miss their own highest. It's that atom's own barrier, with no field and no other defect. The charge is the whole cell's, and the barrier has no correction for its images. The film's strain energy is that of its atoms as they stand, with the guest taken away, over the untouched film. Its lasting change compares the last site with the first, each emptied and relaxed. Two of the film's atoms count as bonded up to 0.33 Å over their covalent radii's sum, unless both are Si, Ge, B or P and they share two or more N, O or C neighbours. A bond is listed as broken or made only if their distance also changes by over 0.5 Å, and a metal's contacts with metals, Si or Ge aren't listed.", "this_charge's_mean_energy_over_the_stablest_at_mid-gap_eV": {"r²SCAN": 0.0, "HSE06": 0.0}, "mean_barrier_eV": {"r²SCAN": 0.76, "r²SCAN+rVV10": 0.77, "PBEsol": 0.68, "HSE06": 0.7, "DD-PBE0": 0.73}, "methods_spread_percent_of_r²SCAN's": 12, "methods_agree_on_the_cells'_order": true, "rates": {"about": "log₁₀ of the rate a second of such a move, from each method's mean barrier, with an assumed prefactor of 10¹³ a second, no field, and the film and the charge unchanged. An error of 0.2 eV is 1.5 powers of ten at 400 °C.", "100 °C": {"r²SCAN": 2.7, "r²SCAN+rVV10": 2.6, "PBEsol": 3.8, "HSE06": 3.5, "DD-PBE0": 3.1, "r²SCAN's_slowest_and_fastest_cells": [2.2, 3.2]}, "400 °C": {"r²SCAN": 7.3, "r²SCAN+rVV10": 7.2, "PBEsol": 7.9, "HSE06": 7.8, "DD-PBE0": 7.5, "r²SCAN's_slowest_and_fastest_cells": [7.0, 7.6]}}, "by_cell": {"cell 1": {"search": "92 pulls and 10 bands met 53 sites and 16 converged saddles, in 5,414 force calls, of which the last 4,045 gained little or nothing.", "barrier_eV": {"r²SCAN": 0.72, "r²SCAN+rVV10": 0.73, "PBEsol": 0.67, "HSE06": 0.64, "DD-PBE0": 0.67}, "r²SCAN": {"lowest_site": {"film's_bonds_changed": "none", "neighbours_Å": "O 1.92, O 1.96, O 2.35", "guest's_Bader_charge_e": 0.79, "cell's_moment_μB": 2.0, "guest's_Hirshfeld_moment_μB": 1.94, "highest_filled_level": {"over_the_film's_valence_edge_eV": 2.06, "share_on_the_guest": 0.88}, "lowest_empty_level": {"over_the_film's_valence_edge_eV": 4.57, "share_on_the_guest": 0.83}, "film's_strain_energy_eV": 0.6, "atoms_within_3.6_Å_of_the_guest_xyz": "O -0.79 1.52 -0.87; O 0.80 -1.68 0.61; O 1.28 0.44 1.92; Si 1.68 -1.15 1.92; B -2.03 1.94 -0.30; O -2.14 1.87 1.05; B 0.69 -3.02 0.15; Si -0.14 2.32 -2.21; O 1.43 2.01 -2.28; O -0.53 -3.43 -0.20; O 2.98 -0.07 -1.88; O 0.33 2.86 2.14; Si 1.54 1.92 2.63"}, "highest_top": {"distance_from_the_lowest_site_Å": 8.1, "film's_bonds_changed_since_then": "none", "neighbours_Å": "O 2.13, O 2.13, O 2.48, O 2.51", "guest's_Bader_charge_e": 0.83, "cell's_moment_μB": 2.0, "guest's_Hirshfeld_moment_μB": 1.92, "highest_filled_level": {"over_the_film's_valence_edge_eV": 2.33, "share_on_the_guest": 0.94}, "lowest_empty_level": {"over_the_film's_valence_edge_eV": 4.37, "share_on_the_guest": 0.42}, "film's_strain_energy_eV": 0.69, "atoms_within_3.6_Å_of_the_guest_xyz": "O -1.88 -0.98 -0.20; O 0.04 1.50 -1.51; O 1.46 1.90 0.63; O 1.29 -2.08 -0.53; Si 1.44 2.19 -0.99; B 0.58 -2.76 0.46; Si -2.56 -0.57 1.26; O -1.49 -1.22 2.29; O -2.65 1.02 1.34; Si -1.73 -2.52 -0.83; O -0.66 -3.25 0.15; O 2.56 1.28 -1.69; Si -0.76 1.45 -2.98; O 1.14 -2.85 1.68; O -1.10 -0.05 -3.41; O -1.21 -2.43 -2.34"}, "hops": [{"top_eV": 0.56, "neighbours_at_the_top_Å": "O 2.04, O 2.12", "next_site_eV": 0.42, "neighbours_there_Å": "O 2.19, O 2.20, O 2.27, O 2.29", "guest_moves_Å": 2.8, "film's_largest_move_Å": 0.4}, {"top_eV": 0.58, "top_is": "the highest point of a pull or a band, as no saddle converged", "neighbours_at_the_top_Å": "O 2.08, O 2.14, O 2.32", "next_site_eV": 0.41, "neighbours_there_Å": "O 2.21, O 2.22, O 2.24, O 2.26, O 2.50", "guest_moves_Å": 1.5, "film's_largest_move_Å": 0.7}, {"top_eV": 0.58, "neighbours_at_the_top_Å": "O 1.98, O 2.06, O 2.22", "next_site_eV": 0.21, "neighbours_there_Å": "O 1.97, O 2.13, O 2.18, O 2.45", "guest_moves_Å": 2.4, "film's_largest_move_Å": 0.5, "lesser_sites_passed": 1}, {"top_eV": 0.72, "neighbours_at_the_top_Å": "O 2.13, O 2.13, O 2.48, O 2.51", "next_site_eV": 0.22, "neighbours_there_Å": "O 2.06, O 2.08, O 2.18, O 2.51", "guest_moves_Å": 4.2, "film's_largest_move_Å": 0.2}, {"top_eV": 0.38, "top_is": "a site with next to no barrier beside it", "neighbours_at_the_top_Å": "O 1.93, O 1.97, O 2.22", "next_site_eV": 0.38, "neighbours_there_Å": "O 1.93, O 1.97, O 2.22", "guest_moves_Å": 1.7, "film's_largest_move_Å": 0.2}], "film's_bonds_changed_at_the_end": "none", "lasting_change_in_the_film_eV": 0.0}}, "cell 2": {"search": "93 pulls and 4 bands met 69 sites and 13 converged saddles, in 5,343 force calls, of which the last 3,854 gained little or nothing.", "barrier_eV": {"r²SCAN": 0.8, "r²SCAN+rVV10": 0.81, "PBEsol": 0.7, "HSE06": 0.77, "DD-PBE0": 0.79}, "r²SCAN": {"lowest_site": {"film's_bonds_changed": "none", "neighbours_Å": "O 2.04, O 2.06, O 2.20, O 2.32", "guest's_Bader_charge_e": 0.81, "cell's_moment_μB": 2.0, "guest's_Hirshfeld_moment_μB": 1.92, "highest_filled_level": {"over_the_film's_valence_edge_eV": 2.51, "share_on_the_guest": 0.94}, "film's_strain_energy_eV": 0.52, "atoms_within_3.6_Å_of_the_guest_xyz": "O 1.34 0.38 1.49; O -1.10 0.63 -1.63; O 0.76 -1.84 -0.94; O -1.69 1.46 0.63; Si -1.71 1.98 -0.89; Si 2.58 -0.75 1.55; Si 1.01 -2.94 0.29; Si 0.95 1.57 2.60; O 1.84 -2.18 1.45; Si -0.78 0.41 -3.25; O -0.61 1.51 2.95; Si 0.55 -2.24 -2.54; O -0.70 3.20 -1.10; O -0.19 -1.06 -3.33; Si -1.91 2.05 2.14; O -0.40 -3.41 0.89; O 3.53 -0.52 0.28"}, "highest_top": {"distance_from_the_lowest_site_Å": 8.4, "film's_bonds_changed_since_then": "none", "neighbours_Å": "O 2.13, O 2.13, O 2.24, O 2.25", "guest's_Bader_charge_e": 0.81, "cell's_moment_μB": 2.0, "guest's_Hirshfeld_moment_μB": 1.9, "highest_filled_level": {"over_the_film's_valence_edge_eV": 2.36, "share_on_the_guest": 0.9}, "lowest_empty_level": {"over_the_film's_valence_edge_eV": 4.79, "share_on_the_guest": 0.55}, "film's_strain_energy_eV": 0.6, "atoms_within_3.6_Å_of_the_guest_xyz": "O 0.88 -1.41 1.34; O -0.15 2.00 0.72; O -1.17 -1.47 -1.22; O -2.05 0.79 -0.49; O 1.21 1.30 -2.00; B -0.04 -2.20 -1.59; Si -1.44 2.29 -0.23; Si -2.02 -0.20 -1.81; B 0.62 -2.66 0.77; Si 0.60 -0.61 2.77; O 0.69 -2.76 -0.59; O 1.19 0.89 2.62; O -1.00 -0.60 2.90; Si 0.83 2.33 1.99; O -1.18 0.58 -2.95; Si -0.17 1.84 -2.73; O -0.92 2.84 -1.67"}, "hops": [{"top_eV": 0.24, "neighbours_at_the_top_Å": "O 2.04, O 2.11, O 2.19", "next_site_eV": 0.11, "neighbours_there_Å": "O 2.08, O 2.22, O 2.24, O 2.26, O 2.30", "guest_moves_Å": 1.6, "film's_largest_move_Å": 0.8, "lesser_sites_passed": 1}, {"top_eV": 0.66, "neighbours_at_the_top_Å": "O 2.05, O 2.08", "next_site_eV": 0.49, "neighbours_there_Å": "O 2.06, O 2.08, O 2.09", "guest_moves_Å": 3.3, "film's_largest_move_Å": 0.6, "lesser_sites_passed": 3}, {"top_eV": 0.7, "neighbours_at_the_top_Å": "O 1.94, O 1.98, O 2.12, O 2.45", "next_site_eV": 0.0, "neighbours_there_Å": "O 2.12, O 2.13, O 2.18, B 2.21, O 2.25", "guest_moves_Å": 2.5, "film's_largest_move_Å": 0.5}, {"top_eV": 0.8, "neighbours_at_the_top_Å": "O 2.13, O 2.13, O 2.24, O 2.25", "next_site_eV": 0.11, "neighbours_there_Å": "O 2.08, O 2.17, O 2.20, O 2.27", "guest_moves_Å": 3.1, "film's_largest_move_Å": 0.9}, {"top_eV": 0.5, "neighbours_at_the_top_Å": "O 2.03, O 2.21, O 2.22", "next_site_eV": 0.31, "neighbours_there_Å": "O 1.93, O 1.97, O 2.26", "guest_moves_Å": 2.1, "film's_largest_move_Å": 1.1}], "film's_bonds_changed_at_the_end": "none", "lasting_change_in_the_film_eV": 0.07}}}, "run_times": ["further relaxations at one charge, in r²SCAN at the searches' cutoff, in our DFT code, 2 runs (111 atoms): 250 to 273 s each on one H100.", "a stretch of the search for hops, in r²SCAN at the searches' cutoff, in our DFT code, 2 runs (111 atoms): 1,933 to 2,058 s each on one H100.", "single points in r²SCAN, with the search for lower states, in our DFT code, 7 runs (110 to 111 atoms): 99 to 1,886 s each on 8 vCPUs (AMD EPYC, Intel Xeon).", "single points in r²SCAN, then r²SCAN+rVV10, then PBEsol, with the search for lower states, in our DFT code, 6 runs (111 atoms): 201 to 965 s each on 8 vCPUs (AMD EPYC, Intel Xeon).", "single points in HSE06, then DD-PBE0, with the search for lower states, in our DFT code, 4 runs (111 atoms): 45 to 65 s each on one H100.", "relaxations of the film with the guest taken out, in r²SCAN at the searches' cutoff, in our DFT code, 2 runs (110 atoms): 956 to 983 s each on 4 vCPUs (Intel Xeon).", "single points in HSE06, then DD-PBE0, with the search for lower states, in our DFT code, 2 runs (111 atoms): 1,366 to 1,452 s each on 16 vCPUs (AMD EPYC)."]}